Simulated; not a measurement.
{"material": "amorphous Ga₀.₆Y₀.₄O₁.₅ on GaN", "family": "amorphous insulators on GaN and silicon carbide", "design": {"channel": "GaN", "host": "Ga", "guest": "Y", "share": 0.4, "nitrogen": 0}, "what": "one cell of amorphous Ga₀.₆Y₀.₄O₁.₅", "formula": "Ga26Y18O66", "method": "Quenched from the melt with the learned potential PET-MAD, which also gave the vibrations, and relaxed with its cell in r²SCAN (our DFT code). The gap with vibrations is from one snapshot, so its difference from the gap at rest is noisy. A gap is at Γ. It passes over one filled level for every 20 anions, and up to as many empty ones that are spread over fewer than ten atoms. The optical permittivity is from r²SCAN in VASP.", "check_against_measurements": {"summary": "Barriers for holes were compared with 18 photoemission values from three groups, mostly of simple oxides on GaN. A change of insulator within one group's values was 0.63 eV off, against 1.03 eV for predicting no change, but among the metal oxides alone it was hardly better than predicting no change. Barriers for electrons failed the same check (1.6 eV off, no better than no change), and oxynitrides, the interface's own dipole and the other properties are unchecked.", "properties": {"barrier for holes": {"bar": "missed, with an error in a change of 0.63 eV, where 0.5 was allowed and predicting no change gives 1.03", "least_change_taken_as_resolved": "0.65 eV"}}, "failed": {"barrier for electrons": "an error in a change of 1.63 eV, against a bar of 0.50 and 1.60 for predicting no change"}}, "known_limit": "Against 12 measured cases on GaN and SiC, ten of this method's conduction edges were within about 0.8 eV, as often high as low. MgO's was about 3 eV too low, and that of an oxide of Al and Ti 1.5 eV too high. So a change in the barrier for electrons between insulators was no better than predicting none.", "caveats": ["By our own rule, a cell is partly crystallised if its cations' strongest Bragg peak is over half a perfect crystal's. Glassy ones have 0.15 to 0.4 of it, and some lie between.", "The hybrid's gaps of these glasses can miss those of real films by about 2 eV either way. Silica's is 9.9 eV against a measured 8.9 (Afanas'ev and Stesmans, 2000), and MgO's barriers on GaN are 2.3 eV for holes and 0.1 for electrons, against a measured 1.2 and 2.8 (Supardan and colleagues, 2019)."], "quench_ps": 14.1, "partly_crystallised": false, "density_g_cm3": 4.881, "optical_permittivity_zz": 3.436, "gap_ev": {"r2scan": 3.48, "hse06": 4.562, "dielectric_dependent_pbe0": 5.688, "dielectric_dependent_pbe0_with_vibrations": 5.319}, "cations": {"Ga": {"anions_around": 4.269, "median_bond_angstrom": 1.864}, "Y": {"anions_around": 6.444, "median_bond_angstrom": 2.315}}, "largest_force_left_ev_angstrom": 0.046, "structure_from_learned_potential": {"lattice_angstrom": [[11.532, 0.0, 0.0], [0.0, 11.532, 0.0], [0.0, 0.0, 11.532]], "sites_fractional": [["Ga", 0.0402, 0.0981, 0.706], ["O", 0.3903, 0.8661, 0.3606], ["O", 0.7958, 0.4608, 0.0575], ["Ga", 0.2944, 0.2566, 0.0917], ["O", 0.6201, 0.2243, 0.7859], ["O", 0.5293, 0.4721, 0.5353], ["O", 0.4887, 0.7, 0.5988], ["Y", 0.7023, 0.399, 0.4606], ["O", 0.5789, 0.0946, 0.0055], ["O", 0.9355, 0.875, 0.1965], ["O", 0.3629, 0.3895, 0.1526], ["O", 0.8964, 0.3402, 0.4065], ["O", 0.7562, 0.7206, 0.2314], ["O", 0.1112, 0.8968, 0.401], ["Y", 0.6724, 0.8223, 0.8657], ["Ga", 0.8158, 0.8057, 0.1121], ["Y", 0.9438, 0.9898, 0.3636], ["O", 0.8875, 0.1109, 0.7695], ["Ga", 0.7411, 0.5662, 0.9547], ["Ga", 0.5472, 0.8627, 0.3268], ["O", 0.8009, 0.7111, 0.9836], ["Ga", 0.4192, 0.6023, 0.5008], ["Ga", 0.9455, 0.4309, 0.0416], ["O", 0.1712, 0.1657, 0.1421], ["Y", 0.8998, 0.5195, 0.6879], ["O", 0.0314, 0.9443, 0.6701], ["O", 0.3488, 0.2917, 0.6315], ["O", 0.2061, 0.6241, 0.1935], ["O", 0.1375, 0.1339, 0.8265], ["Ga", 0.626, 0.6227, 0.2194], ["Y", 0.2071, 0.215, 0.4949], ["O", 0.2412, 0.9002, 0.833], ["O", 0.1928, 0.9226, 0.1823], ["O", 0.1734, 0.7315, 0.5562], ["Ga", 0.5725, 0.8431, 0.6059], ["Ga", 0.3327, 0.4343, 0.7004], ["O", 0.4092, 0.1144, 0.8194], ["Y", 0.0512, 0.8267, 0.8178], ["O", 0.2996, 0.0815, 0.3831], ["O", 0.6982, 0.7533, 0.6842], ["O", 0.076, 0.5209, 0.9996], ["Y", 0.2792, 0.9125, 0.5099], ["Ga", 0.131, 0.415, 0.8898], ["O", 0.2933, 0.5267, 0.5717], ["O", 0.7658, 0.4849, 0.8139], ["Ga", 0.1973, 0.0606, 0.2616], ["Ga", 0.4762, 0.0158, 0.0959], ["Ga", 0.3613, 0.8289, 0.914], ["Y", 0.0498, 0.1838, 0.9936], ["O", 0.8985, 0.8316, 0.4849], ["Ga", 0.0469, 0.7638, 0.4633], ["O", 0.0465, 0.2171, 0.5983], ["O", 0.9804, 0.3523, 0.8895], ["Y", 0.7272, 0.118, 0.1367], ["Ga", 0.1656, 0.6445, 0.0433], ["Ga", 0.8621, 0.0142, 0.9204], ["O", 0.8714, 0.1369, 0.2529], ["Ga", 0.984, 0.2546, 0.2826], ["O", 0.6539, 0.9721, 0.6937], ["O", 0.3959, 0.1458, 0.1499], ["O", 0.8608, 0.8838, 0.8257], ["O", 0.9975, 0.3194, 0.1377], ["O", 0.5705, 0.0038, 0.2394], ["O", 0.3807, 0.6086, 0.3516], ["O", 0.4999, 0.3378, 0.9807], ["O", 0.0799, 0.7693, 0.0038], ["O", 0.7648, 0.5511, 0.5618], ["O", 0.8158, 0.3305, 0.6306], ["O", 0.4917, 0.832, 0.8325], ["O", 0.3591, 0.3152, 0.3883], ["O", 0.396, 0.8884, 0.0615], ["O", 0.0135, 0.9941, 0.9828], ["Y", 0.8338, 0.9383, 0.6402], ["O", 0.2028, 0.4899, 0.7741], ["Y", 0.3343, 0.7685, 0.2137], ["Y", 0.4504, 0.5356, 0.9552], ["Y", 0.7942, 0.2763, 0.8198], ["O", 0.1146, 0.3755, 0.3556], ["O", 0.6749, 0.5385, 0.3449], ["Y", 0.6099, 0.5801, 0.6985], ["Y", 0.2696, 0.472, 0.2939], ["O", 0.6069, 0.2636, 0.2285], ["O", 0.6035, 0.6283, 0.8959], ["O", 0.757, 0.9397, 0.0358], ["O", 0.0518, 0.4736, 0.582], ["O", 0.5648, 0.2262, 0.4959], ["O", 0.8547, 0.0829, 0.5088], ["O", 0.5282, 0.7481, 0.2136], ["Ga", 0.4496, 0.3374, 0.5164], ["Ga", 0.5301, 0.3649, 0.1374], ["O", 0.0774, 0.1367, 0.3542], ["O", 0.4568, 0.4867, 0.7767], ["Y", 0.7799, 0.6905, 0.424], ["O", 0.0289, 0.6554, 0.7353], ["Ga", 0.0613, 0.8942, 0.1002], ["O", 0.6438, 0.8338, 0.4493], ["Ga", 0.2679, 0.0528, 0.7803], ["Ga", 0.5168, 0.2005, 0.9037], ["Y", 0.5282, 0.1052, 0.6605], ["Ga", 0.1505, 0.5927, 0.6386], ["O", 0.3142, 0.6765, 0.9781], ["O", 0.564, 0.5205, 0.1147], ["O", 0.8363, 0.1653, 0.9848], ["O", 0.9749, 0.6235, 0.4061], ["Ga", 0.0095, 0.4684, 0.4296], ["O", 0.4561, 0.9519, 0.576], ["O", 0.22, 0.3067, 0.9612], ["Y", 0.4733, 0.1557, 0.3293], ["Ga", 0.8995, 0.2301, 0.5409], ["O", 0.2441, 0.0679, 0.6204]]}, "structure_after_r2scan": {"lattice_angstrom": [[11.658, -0.385, -0.265], [-0.385, 11.171, 0.022], [-0.265, 0.022, 11.693]], "sites_fractional": [["Ga", 0.029, 0.1022, 0.7151], ["O", 0.4293, 0.8961, 0.3224], ["O", 0.7895, 0.3891, 0.0206], ["Ga", 0.3226, 0.2589, 0.0921], ["O", 0.6107, 0.2402, 0.792], ["O", 0.518, 0.5101, 0.5335], ["O", 0.4269, 0.7722, 0.5753], ["Y", 0.696, 0.3868, 0.4176], ["O", 0.5935, 0.1009, 0.0067], ["O", 0.9396, 0.8877, 0.1946], ["O", 0.3817, 0.3956, 0.18], ["O", 0.8828, 0.3435, 0.4165], ["O", 0.7318, 0.7833, 0.2585], ["O", 0.1106, 0.9074, 0.412], ["Y", 0.6514, 0.8341, 0.8447], ["Ga", 0.8104, 0.8113, 0.1252], ["Y", 0.9425, 0.9915, 0.3677], ["O", 0.8815, 0.0962, 0.7738], ["Ga", 0.7328, 0.5364, 0.9696], ["Ga", 0.5838, 0.8507, 0.2899], ["O", 0.7846, 0.6475, 0.088], ["Ga", 0.404, 0.6258, 0.5085], ["Ga", 0.9449, 0.4051, 0.0248], ["O", 0.1934, 0.1605, 0.1365], ["Y", 0.9041, 0.4981, 0.6836], ["O", 0.0224, 0.9437, 0.6784], ["O", 0.3706, 0.2947, 0.6412], ["O", 0.1928, 0.6265, 0.1969], ["O", 0.1478, 0.1392, 0.8196], ["Ga", 0.6535, 0.6282, 0.189], ["Y", 0.2129, 0.1969, 0.505], ["O", 0.2311, 0.8931, 0.8379], ["O", 0.1939, 0.9128, 0.1895], ["O", 0.1703, 0.7334, 0.5562], ["Ga", 0.5658, 0.8648, 0.5764], ["Ga", 0.3404, 0.4378, 0.7108], ["O", 0.4116, 0.094, 0.8258], ["Y", 0.0414, 0.818, 0.8198], ["O", 0.3024, 0.0776, 0.3879], ["O", 0.6723, 0.7496, 0.6575], ["O", 0.0625, 0.5161, 0.988], ["Y", 0.2985, 0.9008, 0.4962], ["Ga", 0.1362, 0.415, 0.8909], ["O", 0.2958, 0.5368, 0.5903], ["O", 0.7761, 0.4846, 0.8162], ["Ga", 0.2045, 0.0609, 0.2611], ["Ga", 0.4925, 0.0278, 0.1054], ["Ga", 0.3448, 0.8333, 0.9276], ["Y", 0.0668, 0.1766, 0.9928], ["O", 0.8956, 0.8343, 0.4952], ["Ga", 0.0402, 0.7701, 0.4729], ["O", 0.05, 0.2054, 0.5926], ["O", 0.9887, 0.3325, 0.8797], ["Y", 0.7395, 0.1593, 0.1372], ["Ga", 0.1497, 0.6415, 0.0501], ["Ga", 0.8641, 0.9948, 0.9221], ["O", 0.8716, 0.1437, 0.266], ["Ga", 0.9958, 0.2593, 0.2787], ["O", 0.6324, 0.9719, 0.6972], ["O", 0.4157, 0.1448, 0.1758], ["O", 0.8491, 0.8592, 0.8204], ["O", 0.0003, 0.3006, 0.1263], ["O", 0.609, 0.0102, 0.2257], ["O", 0.3556, 0.6322, 0.3606], ["O", 0.4604, 0.3056, 0.0024], ["O", 0.059, 0.7593, 0.0068], ["O", 0.7622, 0.5322, 0.5605], ["O", 0.8329, 0.3108, 0.6522], ["O", 0.471, 0.7783, 0.8678], ["O", 0.3169, 0.3374, 0.4149], ["O", 0.3947, 0.9045, 0.0626], ["O", 0.0188, 0.9825, 0.9754], ["Y", 0.8248, 0.9365, 0.6401], ["O", 0.2088, 0.4841, 0.7751], ["Y", 0.3397, 0.7685, 0.2061], ["Y", 0.4645, 0.5967, 0.9469], ["Y", 0.7956, 0.2643, 0.8311], ["O", 0.0848, 0.3983, 0.3312], ["O", 0.6825, 0.5463, 0.3225], ["Y", 0.6309, 0.5614, 0.7018], ["Y", 0.2602, 0.4738, 0.2905], ["O", 0.6328, 0.2912, 0.2393], ["O", 0.6411, 0.6407, 0.8868], ["O", 0.7512, 0.9073, 0.0124], ["O", 0.0512, 0.4731, 0.5728], ["O", 0.5535, 0.2554, 0.4866], ["O", 0.8468, 0.0789, 0.5077], ["O", 0.5255, 0.7222, 0.1824], ["Ga", 0.4411, 0.3618, 0.5102], ["Ga", 0.5327, 0.3672, 0.1424], ["O", 0.0883, 0.1408, 0.3453], ["O", 0.4666, 0.4997, 0.7891], ["Y", 0.7643, 0.6911, 0.4422], ["O", 0.0365, 0.6445, 0.7369], ["Ga", 0.0622, 0.888, 0.102], ["O", 0.6395, 0.835, 0.4428], ["Ga", 0.2633, 0.0458, 0.7789], ["Ga", 0.5154, 0.1973, 0.9071], ["Y", 0.5044, 0.1286, 0.6605], ["Ga", 0.154, 0.5917, 0.6418], ["O", 0.2974, 0.6809, 0.9957], ["O", 0.5919, 0.51, 0.0763], ["O", 0.8481, 0.1465, 0.9862], ["O", 0.9554, 0.6333, 0.4072], ["Ga", 0.9961, 0.4793, 0.4247], ["O", 0.4858, 0.0035, 0.5213], ["O", 0.2199, 0.3193, 0.9798], ["Y", 0.4883, 0.0996, 0.3533], ["Ga", 0.9001, 0.2317, 0.5414], ["O", 0.2805, 0.0507, 0.6221]]}, "run_times": ["r²SCAN and HSE06 on the channel's crystal in our DFT code (4 atoms): 11 s on 16 vCPUs (Intel Xeon).", "melt, quench and vibrations of the glass with PET-MAD, 6 runs (110 atoms): 1,584 to 2,793 s each on 4 vCPUs (AMD EPYC).", "r²SCAN relaxation of the glass in our DFT code, 6 runs (110 atoms): 148 to 642 s each on 16 vCPUs (AMD EPYC).", "levels of the glass in our DFT code, once with HSE06 and twice with dielectric-dependent PBE0, 6 runs (110 atoms): 291 to 576 s each on 16 vCPUs (AMD EPYC).", "melt and quench of the insulator on the channel with PET-MAD, 10 runs (297 atoms): 1,192 to 2,265 s each on 16 vCPUs (AMD EPYC, Intel Xeon).", "r²SCAN relaxation of the stack in our DFT code, 10 runs (387 atoms): 355 to 868 s each on 16 vCPUs (AMD EPYC)."]}